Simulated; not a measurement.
{"defect": "a vacancy of O", "place": "3.6 Å into the amorphous Al₂O₃ from interface 1, the upper As-terminated (001) face of In₀.₅Ga₀.₅As under Al₂O₃", "stack": "Al₂O₃ on As-terminated In₀.₅Ga₀.₅As(001)", "series": ["the O vacancy in a stack of Al₂O₃ on As-terminated In₀.₅Ga₀.₅As(001), by its depth at interface 1, the upper As-terminated (001) face of In₀.₅Ga₀.₅As under Al₂O₃"], "model": "The clean cell has 247 atoms and is 11.8 × 11.7 Å in the plane. It repeats 20 Å of In₀.₅Ga₀.₅As and 12 Å of amorphous Al₂O₃, with no vacuum. The cell is a periodic stack of 20 Å of In₀.₅Ga₀.₅As(001), at its own r²SCAN lattice in the plane, and 12 Å of amorphous Al₂O₃, of about 3.2 g/cm³. The alloy is ordered, with In and Ga in alternate planes that are normal to the interface. The channel's two faces have 13 As–Al and 4 As–H bonds, and 4 As–As between their own atoms. The film has just enough oxygen to close every shell. The learned potentials NEP89 and PET-MAD melted the film and cooled it over about 110 ps, with restraints that kept the faces' chosen bonds, the layers and a small dipole, and kept it from crystallising. It was chosen from several such quenches for a clean gap and a weak field in the channel, in r²SCAN. r²SCAN made and undid 12 defects in it, to let it settle, and relaxed its atoms and its period. A real interface has many local structures, and this is only one model. Its faces' As was allowed to bond to the film's metal but not to O, which sets a large dipole. Seven As atoms there are threefold. In HSE06 the film's bands, and probably its defects' levels with them, lie 1.7 eV lower against the channel than on a cation-terminated (001) face, and the barrier for electrons is 1.1 eV in place of 2.8. Measured barriers are nearer the latter.", "method": "Plane-wave PAW DFT in our DFT code, with waves that fade out about a cutoff of 510 eV and end at 561, the one k-point (¼, ¼, ¼) and 0.01 eV of Gaussian smearing. The meta-GGA r²SCAN and the screened hybrid HSE06 each relaxed all the atoms, at a fixed lattice. The learned potential PET-MAD, which knows no charge, relaxed 50 starts near this site and proposed 14 forms. Rough neutral single points, and then the relaxed states' orbitals, suggested which charges could be stable with the Fermi level between about -1.6 and 1.5 eV on HSE06's scale below. No charge past ±4 was tried, nor past ±2 in a cell that differs from the clean one only by an O atom or an added H. r²SCAN relaxed the likeliest forms, and some that were built by rule, with the charge +2, 0, −1 or −2. In each charge that it held, it also relaxed any new form among the lowest two that another learned potential found from those forms and 32 or more distortions. That search had two rounds, whose starts and forms are counted together, repeats included. The second had more and other distortions, and handed up to twice as many forms to r²SCAN. HSE06 relaxed the lowest of them and further starts, with the charge 0 or −1. Each charge's lowest state was then solved again, in every functional, with a free spin and a search for lower electronic states. A charge counts only if it stays at the defect. Its periodic images are removed by this study's own solution of Komsa and Pasquarello's model, with a Gaussian charge and a fitted dipole between layers of calculated permittivity, lined up at the far atoms. As a check, HSE06 relaxed each state again in a cell of twice the area, without that search. A layer's band edges are calculated apart, in the same functional on a k-mesh, and lined up by the potential at its inner atoms. They are the bulk material's, and lack a thin layer's confinement, though a monolayer's are those of the lone sheet. A crystal's have r²SCAN's shift from spin–orbit coupling, which nothing else has, and a glass's lie in the tails of its bands. No energy has vibrations or temperature.", "known_errors": "Against 10 measured levels of dangling bonds at Si and SiC under SiO₂, HSE06 was 0.58 eV off on average (28% of the gap). That failed our check, as it did no better between like cases than predicting no change. On Si its +1/0 levels were on average 0.31 eV too low (28%), and its 0/−1 levels 0.13 eV too high (12%). On SiC those of a C adatom over a second-layer C, which may not be the measured centre, were 2.01 eV too high (62%). Against 46 measured levels of main-group defects in bulk crystals, placed in the middle of such stacks' channels, HSE06 gave a value for 43, and was 0.13 eV off on average (7% of the gap). That missed our marks, but beat predicting no change between like cases. Against 24 measured levels of transition metals placed likewise, HSE06 was 0.18 eV off on average (13% of the gap). That passed our check. Against 9 measured levels in insulators, which are less surely assigned, HSE06 gave a value for 7, and was 0.54 eV off on average (8% of the insulator's calculated gap), mostly too low. That missed our marks, but beat predicting no change between like cases. Against 36 measured valence offsets at insulators, HSE06 was 0.73 eV off on average (36% of their size), mostly too low. That missed our marks, but beat predicting no change between like cases. HSE06's isotropic hyperfine couplings were a median of 22% from 9 measured ones. That missed our marks, but beat predicting no change between like cases. This stack's HSE06 barrier for holes from In₀.₅Ga₀.₅As into amorphous Al₂O₃, as a mean over its interfaces, is 1.17 eV (44%) over one laboratory's measurement. This stack's HSE06 barrier for electrons from the valence edge of In₀.₅Ga₀.₅As into amorphous Al₂O₃, as a mean over its interfaces, is 1.76 eV (52%) under the median of 2 laboratories' measurements. A 4×4 k-mesh moved r²SCAN's formation energies of seven defects by up to 0.03 eV (about 1%) in a stack on Si that is 12 Å wide, and a Si vacancy's by 0.18 eV (about 5%) in one of 11 Å. The search for forms had one round unless the method says two, and it can miss a lower one, above all in a glass. After one round, a harder search put some charge over 0.1 eV lower in r²SCAN in 18 of 70 random defects, by 0.55 eV on average (19% of those formation energies) and up to 1.3. After two, a third round did so in 8 of 50 others, by 0.47 eV on average (23% of those formation energies) and up to 1.0. A state with fewer than two unpaired electrons had our DFT code's light search for lower electronic states, and its standard one lowered none of 180 such states. In 139 defects, VASP's r²SCAN levels on the same structures differed by 0.02 eV on average (0.8% of the first layer's HSE06 gap).", "notes": ["No vacancy was annealed. An ionic glass can close up around an ionised one, so charge +2 may reach lower forms, which would raise its levels. In two bulk cells of amorphous IGZO, anneals gained 0.5 to 0.9 eV, though much of that may have been the glass's own ageing.", "None of the other charges that were tried gave HSE06 a deep level in that range. This cell can't show a shallow level.", "The defect may have further levels in its own layer's wider gap, since a charge whose orbital lies in the bands of In₀.₅Ga₀.₅As can't be kept on it here."], "conventions": "Edges, levels and orbitals count from each functional's own valence edge of In₀.₅Ga₀.₅As, where that layer comes nearest to the defect. A formation energy has the Fermi level there, and exchanges atoms with O₂ molecules. Atoms keep their numbers in the clean stack. The near atoms' places count from the defect's centre, with z across the layers. Each is at its periodic image nearest that, so a bond may cross the cell's edge. An IAO charge is an atom's charge in our DFT code's intrinsic atomic orbitals.", "the_site_in_the_clean_stack_in_HSE06": {"atoms": [{"atom": "O154", "bonds_angstrom": ["Al 1.803", "Al 1.818", "Al 1.919"], "bond_angles_degrees": [110.8, 114.8, 117.3], "iao_charge": -0.89}], "distances_between_its_neighbours_angstrom": [2.98, 3.14, 3.19]}, "band_edges_eV": {"HSE06": {"In₀.₅Ga₀.₅As": {"valence": 0.0, "conduction": 0.52}, "amorphous Al₂O₃": {"valence": -3.93, "conduction": 1.51}}, "HISS": {"In₀.₅Ga₀.₅As": {"valence": 0.0, "conduction": 0.84}, "amorphous Al₂O₃": {"valence": -4.54, "conduction": 1.97}}, "TASK": {"In₀.₅Ga₀.₅As": {"valence": 0.0, "conduction": 0.83}, "amorphous Al₂O₃": {"valence": -3.64, "conduction": 2.48}}, "r²SCAN": {"In₀.₅Ga₀.₅As": {"valence": 0.0, "conduction": 0.19}, "amorphous Al₂O₃": {"valence": -3.27, "conduction": 1.1}}, "G₀W₀ from HSE06, in the bulk crystal, on HSE06's scale, with no like correction to the defect's levels": {"known_error": "G₀W₀'s edges aren't shown to be better than the hybrids'. It has no vertex terms or vibrations, its gap of Si is 1.41 eV, or 26% over the 1.12 measured at room temperature, and a start from r²SCAN made seven crystals' gaps 6 to 15% narrower.", "In₀.₅Ga₀.₅As": {"valence": -0.53, "conduction": 0.14}}}, "lowest held charges as the Fermi level rises through the gap of In₀.₅Ga₀.₅As": {"HSE06": ["0"], "HISS": ["0"], "TASK": ["0"], "r²SCAN": ["0"]}, "charge_states": [{"charge": "0", "formation_energy_eV": {"HSE06": 6.59, "HISS": 7.09, "r²SCAN": 6.87}, "in_HSE06": {"net_spin_moment_mu_B": 0, "atoms": [{"atom": "Al213", "bonds_angstrom": {"O219": 1.834, "O148": 1.857, "O204": 1.9, "O172": 1.933, "Al180": 2.72}, "iao_charge": 0.92, "iao_charge_in_the_clean_stack": 1.32}, {"atom": "Al180", "bonds_angstrom": {"O246": 1.779, "O151": 1.805, "O128": 1.806, "Al213": 2.72}, "bond_angles_degrees": [87.2, 98.6, 103.3, 106.1, 128.2, 138.4], "iao_charge": 1.03, "iao_charge_in_the_clean_stack": 1.36}, {"atom": "Al157", "bonds_angstrom": {"O132": 1.781, "O168": 1.81, "O125": 1.82, "O137": 1.89}, "bond_angles_degrees": [86.0, 86.5, 98.2, 101.7, 106.2, 169.4], "iao_charge": 1.22, "iao_charge_in_the_clean_stack": 1.31}], "distances_across_the_defect_angstrom": {"Al213–Al180": 2.72, "Al213–Al157": 3.22, "Al180–Al157": 3.31}, "largest_move_of_a_host_atom_angstrom": {"within 5 Å": 0.18, "beyond": 0.07}, "localised_orbitals": [{"eV": 1.75, "spin": "both", "filling": 0.0, "share_on_the_near_atoms": 0.47, "largest_shares": {"Al157": 0.14, "Al180": 0.07, "Al213": 0.05, "O137": 0.04}}], "included_correction_for_periodic_images_eV": 0.0, "near_atoms_angstrom": {"Al213": [-0.08, -1.7, -0.01], "Al180": [-0.75, 0.51, -1.45], "Al157": [1.84, 0.82, 0.58], "O132": [2.49, -0.16, -0.76], "O246": [0.64, 0.73, -2.53], "O204": [-0.11, -1.97, 1.87], "O151": [-0.77, 2.3, -1.24], "O137": [0.89, 1.93, 1.78], "Al138": [0.47, -0.52, 2.69], "O125": [2.12, -0.27, 2.01], "O148": [-0.17, -2.39, -1.73], "O219": [1.53, -2.55, 0.21], "O141": [-1.09, 0.35, 2.83], "O128": [-2.44, 0.04, -1.89], "O172": [-1.83, -2.52, 0.1], "Al178": [-0.81, 2.06, 2.37], "Al114": [2.39, 0.57, -2.41], "O168": [3.15, 2.07, 0.64]}}, "change of HSE06's formation energy in a cell of twice the area, eV": 0.01, "higher_forms_without_the_electronic_search": {"r²SCAN": [{"eV_higher": 1.05, "net_spin_moment_mu_B": 0, "new_bonds_angstrom": {"As98–Al180": 2.48, "O148–Al180": 1.92, "Al157–Al213": 2.79, "O219–Al236": 2.03}, "broken_bonds_angstrom": {"O151–Al180": 3.2, "Al184–O214": 2.54}}]}}], "to_add_to_HSE06's_formation_energies_eV": {"with O from amorphous Al₂O₃ that is in equilibrium with the element Al": -5.0}, "charges_tried_and_not_held": {"HSE06": {"−1": "the charge or a change of bonds went elsewhere in the stack"}, "r²SCAN": {"+2": "the charge or a change of bonds went elsewhere in the stack", "−1": "the charge or a change of bonds went elsewhere in the stack", "−2": "the charge or a change of bonds went elsewhere in the stack"}}, "agreement_of_the_functionals": {"formation_energies_of_one_sign": "1 of 1"}, "run_times": ["r²SCAN relaxation in our DFT code, 11 runs (246 to 247 atoms): 162 to 1,367 s each on 16 vCPUs (AMD EPYC, Intel Xeon).", "search of the defect's forms with the learned potential PET-MAD, 2 runs (246 atoms): 221 to 293 s each on 16 vCPUs (Intel Xeon).", "r²SCAN single point with a search for lower states in our DFT code, 2 runs (246 to 247 atoms): 108 to 722 s each on 32 vCPUs (AMD EPYC, Intel Xeon).", "r²SCAN rough single points on the proposed forms in our DFT code, 2 runs (246 atoms): 152 to 446 s each on 16 vCPUs (AMD EPYC, Intel Xeon).", "relaxations with a learned potential, and not DFT, 2 runs (246 atoms): 7 to 13 s each on one shared H100.", "HSE06 relaxation in our DFT code, 3 runs (246 to 247 atoms): 242 to 1,385 s each on 32 vCPUs (AMD EPYC).", "HSE06 single point with a search for lower states in our DFT code (247 atoms): 54 s on one H200.", "HSE06 single point with a search for lower states in our DFT code (246 atoms): 54 s on one H100.", "HISS single point with a search for lower states in our DFT code (246 atoms): 100 s on one H100.", "HISS single point with a search for lower states in our DFT code (247 atoms): 81 s on one H200.", "TASK single point with a search for lower states in our DFT code (246 atoms): 24 s on one H100.", "TASK single point with a search for lower states in our DFT code (247 atoms): 102 s on 32 vCPUs (AMD EPYC).", "HSE06 relaxation in our DFT code (494 atoms): 60 s on one H200.", "HSE06 relaxation in our DFT code (493 atoms): 62 s on one H100."]}